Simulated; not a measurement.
{"formula": "La8As4PS3", "space_group": "R-3m", "property": "electron–phonon coupling and superconductivity", "method": {"name": "Harmonic phonons and their coupling to the electrons by linear response in r²SCAN, without spin–orbit coupling, and then the isotropic Eliashberg equations, with an assumed μ* of 0.13, the conventional value (arXiv:cond-mat/9604124), which we take at the phonons' root mean square energy", "program": "dft", "known_error": "In our tests on 39 superconductors it gave 0.3 to 5.5 times the measured transition temperature, and typically 1.3 times, on 20 its λ was typically 1.5 times the value inferred from experiment, and a few metals that hardly superconduct, or don't, got transitions of up to 12 K."}, "notes": ["The mesh of phonons stands for a supercell 12 Å wide. The electrons' smearing of 0.4 eV, with which the phonons were calculated, can hide a weak charge-density wave. For the sums over the Fermi surface, the phonons and their coupling were interpolated onto a much denser mesh.", "With an eighth of the points on the mesh for the Fermi surface, λ comes out within 1%. The full mesh's density of states is within 3% of the converged one. The phonons' own mesh wasn't refined. At q = (0, 0, 1.5) and q = (0.5, 0, 0.5) in the reciprocal axes of the cell that is given, where a distortion would double the primitive cell, the phonons are merely interpolated, so an instability there could be missed.", "A transition temperature of zero means that none was found down to 0.1 K."], "values": {"electron_phonon_coupling_lambda": 0.23, "lambda_by_the_element_that_moves": {"La": 0.12, "As": 0.05, "P": 0.01, "S": 0.04}, "three_lowest_branches_share_of_lambda_percent": 3, "most_strongly_coupled_share_of_the_zone_that_gives_half_of_lambda_percent": 46, "superconducting_temperature_K": 0.0, "superconducting_temperature_at_other_mu_star_K": {"0.10": 0, "0.16": 0}, "superconducting_temperature_anisotropic_K": 0.0, "sommerfeld_coefficient_with_phonon_enhancement_mJ_per_K2_per_mol_of_formula_units": 15, "states_of_both_spins_at_fermi_level_per_eV_per_atom": 0.33, "plasma_energy_eV": 3.8, "root_mean_square_fermi_speed_1e6_m_per_s": 0.69, "coupling_weighted_logarithmic_mean_phonon_energy_meV": 17, "coupling_weighted_root_mean_square_phonon_energy_meV": 19, "lambda_times_mean_square_phonon_energy_meV2": 84, "phonon_energy_below_which_half_of_lambda_lies_meV": 16, "highest_phonon_energy_meV": 30}, "structure": {"cell": {"a": 8.562, "c": 20.878}, "sites": [["La", "6c", 0, 0, 0.2499], ["La", "18h", 0.1655, 0.8345, 0.5824], ["As", "3a", 0, 0, 0], ["As", "9e", 0.5, 0, 0], ["P", "3b", 0, 0, 0.5], ["S", "9d", 0.5, 0, 0.5]], "relaxed_in": "r²SCAN+rVV10", "starting_structure": "a calculated one from the Alexandria database"}, "ground_state": {"method": "r²SCAN+rVV10", "program": "dft", "energy_above_hull_meV_per_atom": 5, "magnetic_order": "none"}, "notes_on_the_results": {"notes": ["The values aren't for the structure given, but for the one to which it relaxes again in r²SCAN without dispersion forces, where its volume is 1.2% larger."]}, "run_times": {"this_property": ["r²SCAN single point (16 atoms, 3×3×3 k-mesh): 24 s on 4 vCPUs (Intel Xeon).", "r²SCAN single point (16 atoms, 6×6×6 k-mesh): 16 s on 16 vCPUs (Intel Xeon).", "r²SCAN relaxation (16 atoms, 108 k-points, 4 steps): 15 s on 16 vCPUs (Intel Xeon).", "r²SCAN DFPT electron–phonon coupling with its ground state, Boltzmann resistivity and Eliashberg equations (16 atoms, 108 k-points, 4-point q-mesh, 2,048-point fine k- and q-mesh): 91 min on 60 vCPUs (Intel Xeon).", "Together these used 91 vCPU-hours."]}}